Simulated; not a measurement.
{"formula": "H4B2O4", "space_group": "P2_1/c", "property": "relaxed structure and ground state", "method": {"name": "vdW-DF2", "program": "VASP 6.6.1", "in_general": "The crystal is relaxed with density functional theory in VASP, a plane-wave PAW code, using vdW-DF2, a nonlocal van der Waals functional, with spin. DFT starts from a learned potential's guess (PET-MAD or PET-OMat) where that lies near the starting structure, and from the starting structure too where the guess goes far. A few collinear magnetic orders are tried wherever a moment survives, and the relaxation keeps the starting symmetry unless such an order lowers it. All this is at 0 K, for perfectly ordered crystals, without zero-point energy, spin–orbit coupling or a Hubbard U. VASP gives the energies, forces and stresses, and our own optimiser moves the atoms and the cell, with the stress corrected for the finite cutoff."}, "notes": ["Its formula, as written here, counts as 2 formula units."], "structure": {"cell": {"a": 7.676, "b": 7.793, "c": 7.05, "beta": 116.1}, "sites": [["H", "4e", 0.0643, 0.2058, 0.0607], ["H", "4e", 0.2093, 0.5632, 0.7023], ["H", "4e", 0.3283, 0.6169, 0.3395], ["H", "4e", 0.3806, 0.1663, 0.8886], ["B", "4e", 0.0784, 0.5752, 0.0828], ["B", "4e", 0.4252, 0.0806, 0.4255], ["O", "4e", 0.0532, 0.749, 0.5586], ["O", "4e", 0.2504, 0.0552, 0.2487], ["O", "4e", 0.2461, 0.5217, 0.2535], ["O", "4e", 0.4766, 0.2505, 0.9817]], "relaxed_in": "vdW-DF2", "starting_structure": "a measured one from the Crystallography Open Database", "before_relaxation": {"space_group": "P2_1/c", "cell": {"a": 7.409, "b": 7.666, "c": 7.042, "beta": 116.04}, "sites": [["H", "4e", 0.048, 0.211, 0.042], ["H", "4e", 0.208, 0.546, 0.708], ["H", "4e", 0.328, 0.605, 0.334], ["H", "4e", 0.392, 0.176, 0.901], ["B", "4e", 0.08, 0.5763, 0.0839], ["B", "4e", 0.4235, 0.0816, 0.4243], ["O", "4e", 0.0537, 0.7468, 0.5591], ["O", "4e", 0.2462, 0.0551, 0.2479], ["O", "4e", 0.2498, 0.5226, 0.2543], ["O", "4e", 0.4758, 0.2485, 0.9797]]}}, "values": {"volume_Å3_per_atom": 9.47, "density_g_per_cm3": 1.57, "formation_energy_eV_per_atom": -1.435, "band_gap_eV": 4.87, "least_direct_gap_eV": 4.87, "magnetic_order": "none"}, "measured": ["Measured at an unlisted temperature: a = 7.409 Å, b = 7.666 Å, c = 7.042 Å and β = 116.04° (Baber et al., New Journal of Chemistry, 2003; COD 7050579). The relaxed volume is 5.4% larger. In the measured cell, the relaxed fractional coordinates put every atom but H within 0.03 Å of its measured place, and every H within 0.14 Å. A measured place of H is often rough, above all where it was found with X-rays, which hardly see H and put it too near the atom that it is bonded to."], "notes_on_the_results": {"notes": ["Relaxed H₄B₂O₄ (its formula unit is taken as H₂BO₂): space group P2_1/c, 40 atoms in the primitive cell, 9.47 Å³ per atom, 1.57 g/cm³", "Neighbours: H1, H2, H3 and H4 have 1 O at 0.98 to 0.99 Å, and face 1 O at 1.80 to 1.87 Å (O–H···O 161 to 167°). B1 and B2 have 2 O at 1.38 to 1.39 Å (116° apart) and 1 B at 1.71 to 1.72 Å. O1, O2, O3 and O4 have 1 H at 0.98 to 0.99 Å and 1 B at 1.38 to 1.39 Å.", "The strongest bonds, judged by their lengths, form separate H₄B₂O₄ groups, and the shortest contact between those is H–O at 1.80 Å. Between atoms other than H it is O–O at 2.77 Å.", "DFT ends in this structure both from the starting structure and from a learned potential's guess.", "Formation energy: −1.435 eV per atom, from H₂ molecules, α-rhombohedral B (space group R-3m) and O₂ molecules.", "Magnetism: no moments survive from a start with parallel spins.", "Band gap (vdW-DF2): 4.87 eV, direct, at Γ. The valence bands are as high at a point near k = (0.07, 0, −0.27), to within 0.01 eV. Here k is in the reciprocal axes of the conventional cell."]}, "run_times": {"this_calculation": ["The learned potential PET-MAD, first guess at the structure, which DFT may not use (40 atoms): 18 s on 4 vCPUs (AMD EPYC).", "VASP, vdW-DF2 single point, 2 runs (40 atoms, 16 k-points, spin-polarised, light settings): 1.9 min each on 32 vCPUs.", "The learned potential PET-OMat, finite-difference Hessian to precondition DFT's relaxation, 3 runs (40 atoms): 12 to 24 s each on 4 vCPUs, summing to 48 s.", "VASP, vdW-DF2 relaxation, 3 runs (40 atoms): from 5.1 min (60 k-points, 3 steps) to 6.9 min (16 k-points, 9 steps) on 32 vCPUs, summing to 18 min.", "VASP, vdW-DF2 single point with band energies (40 atoms, 24 k-points, bands at 93 k-points): 3.9 min on 32 vCPUs (AMD EPYC).", "Together these used 14 vCPU-hours."]}}